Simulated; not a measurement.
{"formula": "KCoHfS3", "space_group": "P2_1/m", "property": "magnetic ground state among collinear orders", "method": {"name": "r²SCAN", "program": "dft", "known_error": "On insulators without a U in our tests, it told rightly whether a magnet has a net moment or is an antiferromagnet in 124 of 135, missed measured ordered moments by 0.4 μB on average, and gave an order to 9 of 22 that really have none. Its competing phases and elements may have used any of our builds. Put on one zero, their energies agreed within 0.13 meV per atom in nine of ten, but about one magnetic run in fifty ended in another state."}, "notes": ["The moments are spins alone, and a site's is that within a sphere whose radius is about 0.4 of its atom's shortest bond.", "The values with spin–orbit coupling rest on a further run, with no atom moved and the spins started along c. All the others leave it out.", "r²SCAN's large moments can open a gap in a chalcogenide or pnictide of Fe, Co or Ni that is really a metal, as FeSe is, though a real gap may also be over twice as wide."], "caution": "Some of these results are doubtful; see the notes after them.", "structure": {"cell": {"a": 8.479, "b": 3.684, "c": 9.124, "beta": 111.72}, "sites": [["K", "2e", 0.223, 0.25, 0.248], ["Co", "2e", 0.08, 0.25, 0.6032], ["Hf", "2e", 0.6872, 0.25, 0.1642], ["S", "2e", 0.1183, 0.25, 0.8642], ["S", "2e", 0.5333, 0.25, 0.854], ["S", "2e", 0.7853, 0.25, 0.4584]], "relaxed_in": "r²SCAN", "starting_structure": "a calculated one from the Alexandria database"}, "values": {"magnetic_order": "antiferromagnetic", "kind_of_order_is_decided_in_this_method": true, "net_moment_μB_per_formula_unit": 0.0, "site_moments_μB": {"Co": [1.71, -1.71], "Hf": [0.03, -0.03]}, "with_spin_orbit": {"sizes_of_spin_moments_μB": {"Co": 1.71}}, "without_it_on_the_same_k_points": {"sizes_of_spin_moments_μB": {"Co": 1.71}}, "list_of_orders": [{"order": "parallel spins", "energy_meV_per_magnetic_atom": 0}, {"order": "spins opposed in none of the Co–Co pairs at 2.50 Å, all at 8.17 Å and all at 8.22 Å", "energy_meV_per_magnetic_atom": 0.0}, {"order": "spins opposed in none of the Co–Co pairs at 2.50 Å, none at 8.17 Å and all at 8.22 Å", "energy_meV_per_magnetic_atom": 4.3}, {"order": "spins opposed in none of the Co–Co pairs at 2.50 Å, all at 8.17 Å and none at 8.22 Å", "energy_meV_per_magnetic_atom": 4.3}, {"order": "spins opposed in all of the Co–Co pairs at 2.50 Å, none at 8.17 Å and none at 8.22 Å", "energy_meV_per_magnetic_atom": 16.1}, {"order": "the ground state's order (spins opposed in all of the Co–Co pairs at 2.50 Å, all at 8.17 Å and all at 8.22 Å)", "energy_meV_per_magnetic_atom": 16.3}]}, "ground_state": {"method": "r²SCAN", "program": "dft", "energy_above_hull_meV_per_atom": 0}, "notes_on_the_results": {"notes": ["By their coarse meshes of k-points, the list's energies can be several meV off.", "Spins are opposed in all of the Co–Co pairs at 2.62 Å and in none at 3.68 Å. The spins form alternating (010) layers, 1.8 Å apart.", "This is the lowest state found from 11 collinear starts. The list's distances and energies, per Co, are from rougher runs with fewer k-points, on the structure relaxed from parallel spins. With the two compared states relaxed and with the full k-points, this state lies 18.3 meV per Co below parallel spins. The list leaves out further states, from +16.4 up.", "This order ends lower than in the list, after a relaxation that shifts atoms by up to 0.09 Å."]}}